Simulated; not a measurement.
{"material": "amorphous Hf₅₉Si₃₀Zr₁₁ oxide", "nominal_atomic_percent": {"Hf": 19.67, "O": 66.67, "Si": 10.0, "Zr": 3.67}, "how_its_cells_were_made": "The learned potential PET-MAD-S 1.6 cooled 6 melts of about 100 atoms (starting temperature 4300 to 4400 K) at 95 to 98 K/ps, with its pressure corrected to DFT's, to 45% of their starting temperature, and then to 300 K in a few ps. VASP, in r²SCAN+rVV10 without spin, then relaxed each glass's atoms and volume at 0 K. Springs kept the hot anions from pairing. So fast a quench leaves more disorder than a real glass has, and the composition may really crystallise or unmix.", "cell": "Number 1 of 6. One cell's values scatter about the glass's.", "atoms_in_the_cell": {"Hf": 20, "O": 68, "Si": 10, "Zr": 4}, "structure": {"method": "A learned potential's quench, last relaxed in r²SCAN+rVV10 by our DFT code.", "cubic_cell_side_angstrom": 11.039, "positions_angstrom": {"Hf": [[5.47, 1.2, 2.27], [5.69, 4.95, 2.15], [6.94, 7.82, 0.46], [0.52, 7.68, 10.04], [5.19, 9.98, 5.69], [2.93, 3.13, 3.07], [10.13, 10.09, 7.84], [3.72, 4.76, 9.5], [8.46, 10.07, 1.6], [6.38, 4.81, 6.13], [2.02, 9.14, 5.55], [5.41, 1.8, 7.56], [5.66, 7.02, 8.12], [8.63, 2.38, 1.38], [1.9, 0.01, 2.42], [4.03, 6.48, 4.58], [7.08, 9.81, 8.86], [4.73, 9.05, 2.5], [0.68, 6.02, 4.35], [2.74, 3.12, 6.29]], "O": [[1.14, 2.01, 7.18], [2.66, 4.82, 7.64], [3.96, 6.87, 9.37], [2.87, 9.46, 2.03], [8.4, 9.09, 7.17], [5.68, 0.28, 9.23], [4.96, 10.7, 0.9], [8.94, 2.66, 3.3], [3.45, 1.57, 7.4], [2.31, 7.0, 3.37], [9.67, 9.76, 3.22], [8.03, 4.0, 5.43], [5.62, 9.01, 7.65], [0.98, 9.73, 7.26], [0.26, 8.12, 5.03], [10.48, 2.94, 5.4], [8.94, 8.05, 0.96], [6.58, 8.7, 5.19], [6.98, 3.5, 1.25], [9.74, 2.61, 7.96], [2.48, 6.94, 0.59], [9.67, 4.13, 1.15], [3.4, 1.29, 2.25], [3.22, 0.44, 9.92], [8.88, 7.74, 4.85], [5.16, 4.95, 0.03], [4.81, 8.21, 0.35], [7.38, 6.07, 1.49], [9.49, 0.51, 0.52], [0.23, 0.16, 9.26], [6.98, 7.74, 9.47], [7.45, 9.78, 10.8], [2.33, 7.03, 6.07], [5.33, 1.91, 0.19], [0.47, 5.32, 6.23], [10.13, 8.76, 9.37], [0.82, 10.83, 0.78], [10.12, 0.5, 6.45], [7.45, 0.77, 2.06], [10.8, 6.18, 0.07], [1.26, 2.64, 2.07], [4.84, 6.31, 6.4], [0.07, 2.23, 10.69], [2.3, 8.79, 10.0], [1.04, 5.28, 2.23], [5.03, 3.08, 2.91], [2.19, 4.38, 10.56], [4.92, 3.35, 6.31], [3.36, 10.17, 6.74], [9.97, 5.03, 3.86], [6.77, 9.02, 2.1], [2.59, 2.09, 4.69], [2.68, 4.71, 4.67], [10.58, 7.29, 2.93], [6.0, 5.06, 8.49], [5.72, 5.23, 4.27], [4.61, 3.03, 9.18], [7.12, 2.66, 8.21], [5.17, 10.76, 3.7], [8.51, 0.34, 8.67], [8.29, 2.55, 10.28], [4.91, 7.01, 2.72], [6.19, 0.46, 6.43], [3.55, 4.97, 2.12], [7.35, 6.67, 6.74], [1.04, 6.7, 8.46], [3.91, 8.61, 4.62], [1.49, 10.46, 4.25]], "Si": [[8.51, 1.98, 8.77], [10.07, 8.42, 3.99], [2.41, 6.13, 1.99], [4.71, 0.52, 10.57], [10.97, 0.64, 10.81], [10.61, 2.0, 6.7], [1.61, 6.0, 7.15], [3.45, 7.85, 10.62], [7.8, 8.06, 6.0], [9.32, 3.66, 4.5]], "Zr": [[6.34, 3.5, 10.23], [0.61, 3.86, 0.62], [9.51, 6.14, 1.64], [2.21, 0.19, 8.19]]}}, "density": {"method": "The volume that VASP's r²SCAN+rVV10 gave after the learned potential's quench.", "known_error": "It was 4% from the measured density (root mean square) in 45 oxide glasses and dense films.", "g_per_cm3": 6.55}, "thermal_conductivity": {"method": "Calculated by the harmonic theory of Allen and Feldman, in r²SCAN+rVV10 without spin, by our plane-wave PAW DFT code. That relaxed the cell's atoms again at its volume, to 0.003 eV/Å, and found its force constants by perturbation theory, at 500 eV and Γ. They were interpolated to 4×4×4 wavevectors, with the long-ranged forces of the Born charges. A mode's diffusivity sums its couplings to the others by the heat flux, and we gave that sum's delta function a Gaussian's standard deviation of 1.2 meV, which is four spacings of the lower half of the modes. The modes have Bose–Einstein statistics, and the structure is frozen at every temperature. Anharmonicity, the long free paths of sound waves, any electrons' heat and a film's interfaces are left out.", "known_error": "It usually reads low, and it failed its check on films. For about 55 bulk oxide glasses at room temperature, it gave a median 0.8 of the measured value, and 0.65 to 1.1 for eight in ten. About a quarter of those were measured as diffusivities, which we multiplied by our own heat capacities. For 19 oxide and nitride films the median was 0.8 too, but that range was 0.5 to 1.6, and it predicted the changes between one laboratory's films no better than assuming none. In–Zn and In–Ga–Zn oxides read 0.45 to 0.75, and no oxide of Hf or Zr could be checked. Other temperatures are nearly unchecked, and the cold values can be much lower still, as Si₃N₄'s was at 100 K.", "at_300_k_w_per_m_k": 0.667, "along_x_y_and_z_at_300_k_w_per_m_k": [0.641, 0.691, 0.67], "by_temperature_w_per_m_k": {"100 K": 0.335, "150 K": 0.456, "200 K": 0.548, "250 K": 0.616, "300 K": 0.667, "400 K": 0.734, "500 K": 0.774, "600 K": 0.798}}, "dielectric_response": {"method": "Perturbation theory in r²SCAN+rVV10 by our DFT code, on a shifted 2×2×2 mesh, with the ions' part from the harmonic modes at Γ. One soft mode can dominate that part in a cell.", "known_error": "These weren't themselves checked against measurements. In 356 oxide cells both constants were a median 2% above those of a method in VASP, whose static constant erred by about 25% against measured oxides. That one was 1.6 to 1.8 times too high for five of nine films with much La or Zr, and only 0.4 to 0.6 of the four highest measured constants, those of Nb₂O₅, SrTa₂O₆, LaLuO₃ and a bismuth borate.", "electronic_dielectric_constant": 3.6, "static_dielectric_constant": 13.8, "mean_born_charges_e": {"Hf": 4.82, "O": -2.23, "Si": 3.59, "Zr": 4.83}}, "run_times": ["r²SCAN+rVV10 relaxation, perturbation theory with a field and Allen–Feldman sums in our DFT code (102 atoms): 705 s on 16 vCPUs (AMD EPYC)."]}